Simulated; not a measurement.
{"material": "amorphous Hf₆₀La₂₁Si₁₀Zr₉ oxide", "family": "amorphous high-κ oxides", "design": {"base": "Hf", "second": "Zr", "second_percent": 9, "third": "Si", "third_percent": 10, "fourth": "La", "fourth_percent": 21, "nitrogen": 0}, "nominal_atomic_percent": {"Hf": 20.73, "La": 7.25, "O": 65.46, "Si": 3.45, "Zr": 3.11}, "method": "One cell of this glass, which learned potentials quenched from the melt and DFT then relaxed. One cell's values scatter about the glass's. Springs kept the hot anions from pairing. So fast a quench leaves more disorder than a real glass has, and the composition may really crystallise or unmix. VASP then calculated the cells in r²SCAN+rVV10 at one k-point, without spin. A cell counts as relaxed if no force is over 0.15 eV/Å. A learned potential proposes how the ions follow a strain or a field, and directions in which it slides are pinned. That can leave one cell's modulus a fifth too high. The moduli are Voigt's averages, an upper bound. Neighbours are counted within 1.32 times the cation's usual distance to its three nearest anions, and their means are over the cations. The mean bond length averages each kind of bond's median. The formation energy is from the elements' crystals and molecules, whose runs had their own cutoff and k-meshes, with no correction. The electrons' responses are plain r²SCAN's. The spectrum is of independent electrons on a finer mesh, with the empty bands raised by HSE06's shift. Tauc's line is fitted where α is 30,000 to 200,000 per cm, and no gap is given where it ends well below the cells' lowest transitions. The index is at 633 nm, from ε∞ in a finite field, with that spectrum's dispersion.", "check_against_measurements": {"summary": "Against measurements on dense films and bulk glasses of oxides and oxynitrides, this method's mean error, and its root-mean-square error in a change, were: density 1% low and 5% (45 cases); Young's modulus 18% low and 21% (29 cases); index 1% high and 3% (34 cases); dielectric constant κ 3% low and 37% (76 cases); Tauc gap 13% low and 23% (31 cases, and 1 with no value). Over amorphous materials of all sorts, they were 1% high and 2% for 50 bond lengths, and 1% high and 13% for 53 coordination numbers. No formation energy or thermal conductivity was compared.", "properties": {"density": {"bar": "met", "least_change_taken_as_resolved": "12%"}, "Young's modulus": {"bar": "missed, with an error in a change of 21% (23% among films), against a bar of 11% and 64% for predicting no change", "least_change_taken_as_resolved": "26%"}, "refractive index": {"bar": "missed, with an error in a change of 4.1% among films, against a bar of 3.5% and 19% for predicting no change", "least_change_taken_as_resolved": "7%"}, "dielectric constant κ": {"bar": "missed, with an error in a change of 37% (45% among films), against a bar of 15% and 90% for predicting no change", "least_change_taken_as_resolved": "57%"}, "Tauc gap": {"bar": "missed, with an error in a change of 23%, against a bar of 9% and 39% for predicting no change", "least_change_taken_as_resolved": "26%"}, "mean bond length": {"bar": "missed, with an error in a change of 2.7% among films, against a bar of 2% and 22% for predicting no change", "least_change_taken_as_resolved": "4%"}, "mean coordination number": {"bar": "missed, with an error in a change of 13% (15% among films), against a bar of 10% and 69% for predicting no change", "least_change_taken_as_resolved": "17%"}}}, "atoms_in_the_cell": {"Hf": 21, "La": 8, "O": 66, "Si": 3, "Zr": 3}, "density_g_per_cm3": 7.336, "mean_coordination": 6.086, "mean_bond_length_angstrom": 2.173, "formation_energy_ev_per_atom": -3.666, "static_dielectric_constant": 16.213, "refractive_index": 1.984, "tauc_gap_ev": 5.625, "electronic_dielectric_constant": 3.832, "hse06_gap_between_levels_at_gamma_ev": 5.511, "failures": ["It gave no elastic constants. They came out unstable, which this method's noise can cause."], "structure_from_the_learned_potential": {"cubic_cell_side_angstrom": 11.273, "positions_angstrom": {"Hf": [[8.453, 8.114, 9.041], [9.636, 1.406, 3.521], [8.31, 2.003, 0.498], [8.598, 2.851, 6.379], [2.102, 5.41, 2.487], [3.952, 10.28, 9.677], [9.529, 0.273, 9.134], [3.399, 4.376, 7.7], [11.059, 5.919, 7.857], [0.585, 4.103, 5.207], [5.613, 8.135, 5.23], [6.992, 7.523, 2.416], [2.029, 1.583, 9.564], [0.393, 0.648, 6.702], [8.558, 9.928, 1.032], [0.601, 2.977, 1.154], [8.965, 6.742, 5.502], [10.461, 3.354, 9.519], [2.664, 7.736, 7.102], [8.392, 4.563, 3.476], [3.604, 10.983, 6.556]], "La": [[8.508, 10.441, 6.03], [5.891, 2.238, 9.08], [5.222, 4.841, 0.957], [0.415, 9.051, 4.21], [3.337, 8.389, 1.721], [6.166, 0.257, 3.47], [2.32, 1.162, 3.76], [10.8, 7.059, 0.811]], "O": [[5.726, 7.326, 0.704], [7.195, 6.611, 9.585], [8.273, 0.148, 10.871], [10.788, 10.841, 10.553], [3.279, 6.152, 1.075], [2.041, 10.854, 10.239], [8.758, 2.18, 9.593], [4.847, 11.253, 8.231], [7.366, 9.036, 10.693], [10.633, 5.341, 9.714], [1.937, 10.273, 2.566], [8.581, 2.925, 2.374], [11.136, 1.241, 2.099], [5.428, 4.535, 8.328], [1.998, 1.327, 0.854], [6.989, 5.425, 2.326], [0.985, 7.439, 8.426], [4.04, 9.032, 6.24], [10.569, 0.104, 4.808], [7.275, 7.232, 4.39], [6.585, 2.829, 0.114], [2.663, 9.347, 8.376], [7.995, 1.3, 4.772], [8.368, 10.033, 8.348], [2.09, 5.388, 4.624], [5.097, 8.333, 9.437], [9.364, 7.059, 7.544], [4.097, 1.016, 10.648], [10.449, 9.727, 1.848], [6.986, 2.288, 7.214], [4.149, 4.969, 3.304], [3.437, 2.833, 8.876], [0.569, 4.991, 1.249], [7.957, 4.652, 5.422], [2.252, 0.753, 7.716], [10.053, 3.064, 0.276], [1.11, 2.262, 5.691], [1.351, 7.808, 5.752], [1.089, 3.153, 10.437], [9.58, 8.576, 5.146], [1.222, 8.772, 0.151], [6.405, 9.976, 5.144], [9.568, 1.078, 7.082], [11.048, 10.325, 7.925], [3.872, 3.902, 5.833], [4.259, 6.484, 5.689], [3.572, 6.312, 8.286], [1.396, 4.68, 7.237], [7.008, 9.599, 2.236], [10.119, 8.262, 10.044], [9.585, 6.056, 3.519], [1.347, 7.261, 2.645], [4.811, 9.685, 0.166], [0.093, 1.598, 8.743], [5.046, 8.063, 3.302], [8.382, 0.49, 2.098], [8.671, 7.812, 1.372], [1.778, 10.809, 5.544], [4.293, 0.971, 2.149], [4.244, 0.696, 5.003], [1.327, 3.428, 3.139], [3.595, 3.239, 0.906], [10.691, 5.661, 5.819], [10.027, 3.178, 4.569], [9.895, 3.877, 7.603], [6.739, 7.535, 6.95]], "Si": [[5.859, 8.52, 10.888], [3.659, 1.637, 0.834], [3.728, 5.175, 4.841]], "Zr": [[0.728, 10.71, 0.977], [5.717, 6.521, 8.322], [0.7, 9.259, 9.411]]}}, "structure_relaxed_by_dft": {"cubic_cell_side_angstrom": 11.24, "positions_angstrom": {"Hf": [[8.425, 8.093, 9.014], [9.602, 1.402, 3.506], [8.253, 2.015, 0.494], [8.585, 2.848, 6.337], [2.132, 5.393, 2.496], [3.919, 10.275, 9.645], [9.47, 0.288, 9.119], [3.41, 4.358, 7.667], [11.034, 5.892, 7.827], [0.584, 4.101, 5.179], [5.619, 8.089, 5.203], [6.958, 7.513, 2.374], [2.01, 1.592, 9.538], [0.381, 0.635, 6.702], [8.556, 9.907, 0.989], [0.612, 2.982, 1.156], [8.907, 6.717, 5.523], [10.414, 3.356, 9.507], [2.648, 7.699, 7.119], [8.368, 4.576, 3.446], [3.582, 10.909, 6.547]], "La": [[8.489, 10.402, 6.017], [5.881, 2.221, 9.05], [5.221, 4.833, 0.9], [0.405, 9.003, 4.202], [3.318, 8.374, 1.693], [6.144, 0.255, 3.456], [2.279, 1.142, 3.764], [10.773, 7.041, 0.86]], "O": [[5.699, 7.315, 0.672], [7.167, 6.581, 9.54], [8.169, 0.172, 10.812], [10.674, 10.802, 10.586], [3.285, 6.151, 1.079], [1.992, 10.833, 10.213], [8.694, 2.211, 9.581], [4.837, 11.228, 8.201], [7.345, 9.012, 10.639], [10.589, 5.339, 9.693], [1.934, 10.247, 2.57], [8.511, 2.907, 2.375], [11.14, 1.24, 2.134], [5.423, 4.518, 8.332], [1.981, 1.319, 0.849], [6.983, 5.42, 2.26], [0.994, 7.407, 8.44], [4.052, 8.956, 6.243], [10.54, 0.1, 4.804], [7.264, 7.18, 4.334], [6.517, 2.844, 0.108], [2.636, 9.352, 8.331], [7.97, 1.288, 4.76], [8.339, 10.007, 8.327], [2.15, 5.357, 4.632], [5.088, 8.33, 9.363], [9.367, 7.049, 7.532], [4.06, 1.023, 10.618], [10.428, 9.676, 1.869], [6.965, 2.313, 7.174], [4.196, 4.918, 3.285], [3.424, 2.845, 8.869], [0.603, 4.985, 1.255], [7.94, 4.667, 5.402], [2.247, 0.768, 7.696], [10.022, 3.043, 0.307], [1.067, 2.259, 5.697], [1.341, 7.744, 5.763], [1.071, 3.161, 10.404], [9.541, 8.539, 5.12], [1.234, 8.748, 0.164], [6.403, 9.928, 5.118], [9.528, 1.091, 7.075], [10.992, 10.301, 7.937], [3.902, 3.817, 5.813], [4.349, 6.386, 5.711], [3.574, 6.287, 8.284], [1.417, 4.687, 7.197], [6.983, 9.589, 2.182], [10.079, 8.249, 10.036], [9.597, 6.038, 3.449], [1.37, 7.236, 2.667], [4.797, 9.677, 0.147], [0.067, 1.587, 8.742], [5.022, 8.054, 3.29], [8.393, 0.485, 2.067], [8.637, 7.801, 1.339], [1.76, 10.746, 5.553], [4.285, 1.007, 2.146], [4.213, 0.636, 4.977], [1.315, 3.432, 3.159], [3.51, 3.265, 0.908], [10.642, 5.639, 5.787], [9.981, 3.172, 4.542], [9.894, 3.866, 7.572], [6.823, 7.502, 6.89]], "Si": [[5.833, 8.507, 10.823], [3.63, 1.66, 0.836], [3.786, 5.105, 4.83]], "Zr": [[0.722, 10.687, 0.983], [5.715, 6.497, 8.248], [0.679, 9.217, 9.4]]}}, "run_times": ["melt and quench on the learned potential PET-MAD-S 1.6 (with VASP's single points, to correct its pressure), 6 runs (96 to 101 atoms): 5,846 to 8,310 s each on 4 vCPUs (AMD EPYC).", "r²SCAN+rVV10 relaxation in VASP, 6 runs (96 to 101 atoms): 812 to 3,730 s each on 16 vCPUs (AMD EPYC).", "r²SCAN response to a field in VASP, 4 runs (96 to 101 atoms): 1,242 to 3,422 s each on 16 vCPUs (AMD EPYC, Intel Xeon).", "r²SCAN+rVV10 force constants in VASP, 4 runs (96 to 101 atoms): 500 to 1,126 s each on 16 vCPUs (AMD EPYC).", "r²SCAN+rVV10 elastic constants in VASP, 5 runs (96 to 101 atoms): 1,010 to 1,943 s each on 16 vCPUs (AMD EPYC, Intel Xeon).", "HSE06 levels in VASP, 4 runs (96 to 101 atoms): 206 to 442 s each on 16 vCPUs (AMD EPYC).", "r²SCAN optical spectrum in VASP, 4 runs (96 to 101 atoms): 797 to 1,263 s each on 16 vCPUs (AMD EPYC, Intel Xeon).", "r²SCAN+rVV10 elastic constants in VASP, with no result: 1,306 s on 16 vCPUs (AMD EPYC)."]}